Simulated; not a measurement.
{"formula": "La2SF4", "space_group": "P4_2/mnm", "property": "infrared spectrum", "method": {"name": "r²SCAN, from the harmonic vibrations at Γ and the Born charges", "program": "dft", "known_error": "In our tests of r²SCAN on 200 measured infrared and Raman lines of 41 crystals, half of the frequencies were within 1.6% and nine in ten within 7%, soft ones worst, but no intensity was compared with a measurement."}, "notes": ["By symmetry, the optical modes are 3A1g + 3B1g + 3B2g + 3Eg, seen in Raman spectra alone; 2A2u + 7Eu, seen in infrared spectra alone; and A1u + 3A2g + 3B1u + B2u, seen in neither.", "Only a few kinds of bond are examined in naming a mode's motion, so it may also stretch others.", "The lines are at their harmonic, transverse frequencies. Stability away from Γ wasn't calculated. Intensities are areas, averaged over directions and for a mole of the formula as it's written. A relative one has the largest as 100, and is null where symmetry forbids the line. Brackets give the direction of the field that is absorbed. Only the main shares of the kinetic energy are given.", "The remaining notes are on the crystal's structure and ground state.", "The gap of a halide in r²SCAN is typically 25 to 35% too narrow, by our tests."], "caution": "Some of these results are doubtful; see the notes after them.", "structure": {"cell": {"a": 7.479, "c": 3.999}, "sites": [["La", "4f", 0.2804, 0.2804, 0], ["S", "2a", 0, 0, 0], ["F", "8i", 0.1671, 0.5894, 0]], "relaxed_in": "r²SCAN", "starting_structure": "a calculated one from the Alexandria database"}, "values": {"infrared_active_lines": 9, "strongest_line_cm-1": 197, "its_intensity_km_per_mol": 707, "total_intensity_km_per_mol": 2737, "highest_polar_longitudinal_frequency_cm-1": 403, "lines": [{"frequency_cm-1": 52, "symmetry": "B1g", "relative_intensity": null, "raman_active": true, "kinetic_energy": "La 92%"}, {"frequency_cm-1": 94, "symmetry": "Eg", "relative_intensity": null, "raman_active": true, "kinetic_energy": "La 94%"}, {"frequency_cm-1": 98, "symmetry": "A1g", "relative_intensity": null, "raman_active": true, "kinetic_energy": "La 97%"}, {"frequency_cm-1": 108, "symmetry": "B1u", "relative_intensity": null, "raman_active": false, "kinetic_energy": "La 97%"}, {"frequency_cm-1": 133, "symmetry": "Eu (⊥ c)", "relative_intensity": 20, "raman_active": false, "kinetic_energy": "La 67%, F 32%"}, {"frequency_cm-1": 140, "symmetry": "A2g", "relative_intensity": null, "raman_active": false, "kinetic_energy": "La 59%, F 41%"}, {"frequency_cm-1": 179, "symmetry": "Eu (⊥ c)", "relative_intensity": 88, "raman_active": false, "kinetic_energy": "La 38%, F 35%, S 26%"}, {"frequency_cm-1": 179, "symmetry": "B2g", "relative_intensity": null, "raman_active": true, "kinetic_energy": "La 85%, F 15%"}, {"frequency_cm-1": 185, "symmetry": "B1u", "relative_intensity": null, "raman_active": false, "kinetic_energy": "S 94%"}, {"frequency_cm-1": 190, "symmetry": "A2u (∥ c)", "relative_intensity": 90, "raman_active": false, "kinetic_energy": "S 65%, La 22%"}, {"frequency_cm-1": 197, "symmetry": "Eu (⊥ c)", "relative_intensity": 100, "raman_active": false, "kinetic_energy": "F 60%, S 26%"}, {"frequency_cm-1": 201, "symmetry": "B1g", "relative_intensity": null, "raman_active": true, "kinetic_energy": "F 100%"}, {"frequency_cm-1": 204, "symmetry": "A1u", "relative_intensity": null, "raman_active": false, "kinetic_energy": "F 100%", "motion": "stretches La–F"}, {"frequency_cm-1": 214, "symmetry": "A2g", "relative_intensity": null, "raman_active": false, "kinetic_energy": "F 87%", "motion": "stretches La–F"}, {"frequency_cm-1": 219, "symmetry": "Eu (⊥ c)", "relative_intensity": 2, "raman_active": false, "kinetic_energy": "F 52%, S 42%"}, {"frequency_cm-1": 232, "symmetry": "A1g", "relative_intensity": null, "raman_active": true, "kinetic_energy": "F 97%", "motion": "stretches La–F"}, {"frequency_cm-1": 237, "symmetry": "A2u (∥ c)", "relative_intensity": 43, "raman_active": false, "kinetic_energy": "F 67%, S 27%", "motion": "stretches La–F"}, {"frequency_cm-1": 249, "symmetry": "Eg", "relative_intensity": null, "raman_active": true, "kinetic_energy": "F 98%", "motion": "stretches La–F"}, {"frequency_cm-1": 260, "symmetry": "Eg", "relative_intensity": null, "raman_active": true, "kinetic_energy": "F 95%", "motion": "stretches La–F"}, {"frequency_cm-1": 267, "symmetry": "B1g", "relative_intensity": null, "raman_active": true, "kinetic_energy": "F 92%", "motion": "stretches La–F"}, {"frequency_cm-1": 280, "symmetry": "Eu (⊥ c)", "relative_intensity": 2, "raman_active": false, "kinetic_energy": "S 55%, F 44%"}, {"frequency_cm-1": 284, "symmetry": "B2g", "relative_intensity": null, "raman_active": true, "kinetic_energy": "F 86%"}, {"frequency_cm-1": 294, "symmetry": "B1u", "relative_intensity": null, "raman_active": false, "kinetic_energy": "F 93%", "motion": "stretches La–F"}, {"frequency_cm-1": 296, "symmetry": "Eu (⊥ c)", "relative_intensity": 30, "raman_active": false, "kinetic_energy": "F 80%, S 19%", "motion": "stretches La–F"}, {"frequency_cm-1": 298, "symmetry": "B2u", "relative_intensity": null, "raman_active": false, "kinetic_energy": "F 100%", "motion": "stretches La–F"}, {"frequency_cm-1": 319, "symmetry": "A2g", "relative_intensity": null, "raman_active": false, "kinetic_energy": "F 72%, La 28%"}, {"frequency_cm-1": 359, "symmetry": "Eu (⊥ c)", "relative_intensity": 11, "raman_active": false, "kinetic_energy": "F 77%, S 23%", "motion": "stretches La–F"}, {"frequency_cm-1": 363, "symmetry": "A1g", "relative_intensity": null, "raman_active": true, "kinetic_energy": "F 99%"}, {"frequency_cm-1": 388, "symmetry": "B2g", "relative_intensity": null, "raman_active": true, "kinetic_energy": "F 99%", "motion": "stretches La–F"}]}, "ground_state": {"method": "r²SCAN", "program": "dft", "energy_above_hull_meV_per_atom": 6, "magnetic_order": "none"}, "notes_on_the_results": {"notes": ["The second strongest line, at 190 cm⁻¹, is 90% as strong as the strongest, so a small error could make them change places.", "The Born charges, as means over directions and each element's atoms, are 4.16 for La, −2.28 for S and −1.51 for F. A line's dipole needn't follow from the mean Born charges, since their principal values run from −1.96 to −0.92 for F.", "The remaining notes are on the crystal's structure and ground state.", "Another structure of this formula, one from OQMD in space group R-3m, lies 6 meV per atom below the crystal."]}, "run_times": {"this_property": ["r²SCAN DFPT Γ-point phonons, permittivity and Born charges with their ground state (14 atoms, 54 k-points, further k-points of its own for the field's response): 30 s on 16 vCPUs (Intel Xeon)."]}}